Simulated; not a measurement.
{"material": "amorphous B₀.₆Nb₀.₄O₁.₉ on 4H-SiC", "family": "amorphous insulators on GaN and silicon carbide", "design": {"channel": "4H-SiC", "host": "B", "guest": "Nb", "share": 0.4, "nitrogen": 0}, "what": "one cell of amorphous B₀.₆Nb₀.₄O₁.₉", "formula": "Nb16B24O76", "method": "Quenched from the melt with the learned potential PET-MAD, which also gave the vibrations, and relaxed with its cell in r²SCAN (our DFT code). The gap with vibrations is from one snapshot, so its difference from the gap at rest is noisy. A gap is at Γ. It passes over one filled level for every 20 anions, and up to as many empty ones that are spread over fewer than ten atoms. The optical permittivity is from r²SCAN in VASP.", "check_against_measurements": {"summary": "Barriers for holes were compared with 18 photoemission values from three groups, mostly of simple oxides on GaN. A change of insulator within one group's values was 0.63 eV off, against 1.03 eV for predicting no change, but among the metal oxides alone it was hardly better than predicting no change. Barriers for electrons failed the same check (1.6 eV off, no better than no change), and oxynitrides, the interface's own dipole and the other properties are unchecked.", "properties": {"barrier for holes": {"bar": "missed, with an error in a change of 0.63 eV, where 0.5 was allowed and predicting no change gives 1.03", "least_change_taken_as_resolved": "0.65 eV"}}, "failed": {"barrier for electrons": "an error in a change of 1.63 eV, against a bar of 0.50 and 1.60 for predicting no change"}}, "known_limit": "Against 12 measured cases on GaN and SiC, ten of this method's conduction edges were within about 0.8 eV, as often high as low. MgO's was about 3 eV too low, and that of an oxide of Al and Ti 1.5 eV too high. So a change in the barrier for electrons between insulators was no better than predicting none.", "caveats": ["By our own rule, a cell is partly crystallised if its cations' strongest Bragg peak is over half a perfect crystal's. Glassy ones have 0.15 to 0.4 of it, and some lie between.", "The hybrid's gaps of these glasses can miss those of real films by about 2 eV either way. Silica's is 9.9 eV against a measured 8.9 (Afanas'ev and Stesmans, 2000), and MgO's barriers on GaN are 2.3 eV for holes and 0.1 for electrons, against a measured 1.2 and 2.8 (Supardan and colleagues, 2019)."], "quench_ps": 14.7, "partly_crystallised": false, "density_g_cm3": 2.577, "optical_permittivity_zz": 2.803, "gap_ev": {"r2scan": 3.786, "hse06": 4.859, "dielectric_dependent_pbe0": 6.641, "dielectric_dependent_pbe0_with_vibrations": 6.401}, "cations": {"B": {"anions_around": 3.0, "median_bond_angstrom": 1.369}, "Nb": {"anions_around": 5.188, "median_bond_angstrom": 1.933}}, "largest_force_left_ev_angstrom": 0.054, "structure_from_learned_potential": {"lattice_angstrom": [[12.364, 0.0, 0.0], [0.0, 12.364, 0.0], [0.0, 0.0, 12.364]], "sites_fractional": [["O", 0.4785, 0.4668, 0.546], ["O", 0.3492, 0.5221, 0.6785], ["O", 0.4581, 0.4666, 0.0641], ["O", 0.1451, 0.5569, 0.2836], ["B", 0.8877, 0.6856, 0.6119], ["O", 0.5584, 0.3176, 0.4456], ["O", 0.5841, 0.1441, 0.0302], ["B", 0.4664, 0.1002, 0.5916], ["Nb", 0.3137, 0.3834, 0.742], ["B", 0.3918, 0.9318, 0.5428], ["O", 0.1486, 0.5023, 0.933], ["B", 0.7616, 0.0416, 0.7161], ["Nb", 0.8681, 0.7495, 0.2542], ["O", 0.1242, 0.8916, 0.0877], ["B", 0.1506, 0.9984, 0.0774], ["O", 0.9746, 0.628, 0.5672], ["B", 0.1072, 0.434, 0.8551], ["Nb", 0.0557, 0.7721, 0.0273], ["B", 0.0726, 0.0989, 0.9172], ["B", 0.0687, 0.586, 0.6198], ["O", 0.6112, 0.6136, 0.4528], ["O", 0.6169, 0.823, 0.6019], ["O", 0.7516, 0.1883, 0.9125], ["O", 0.9314, 0.7818, 0.1247], ["Nb", 0.0424, 0.7588, 0.776], ["Nb", 0.9757, 0.4972, 0.9983], ["O", 0.4517, 0.9945, 0.6139], ["O", 0.1536, 0.1559, 0.8675], ["O", 0.3619, 0.4645, 0.895], ["O", 0.4856, 0.3575, 0.7304], ["O", 0.4912, 0.6404, 0.6273], ["B", 0.4375, 0.5457, 0.617], ["O", 0.9236, 0.1361, 0.2836], ["O", 0.7954, 0.6913, 0.5541], ["O", 0.0458, 0.481, 0.1362], ["O", 0.6591, 0.3054, 0.7899], ["Nb", 0.1706, 0.8765, 0.4629], ["Nb", 0.7339, 0.0987, 0.0392], ["O", 0.4304, 0.0422, 0.0804], ["O", 0.1645, 0.4038, 0.7671], ["O", 0.5282, 0.1686, 0.6542], ["O", 0.4404, 0.8887, 0.453], ["O", 0.7416, 0.4428, 0.4429], ["O", 0.7425, 0.1505, 0.7236], ["O", 0.1116, 0.66, 0.1245], ["B", 0.5145, 0.0627, 0.0105], ["O", 0.0036, 0.4005, 0.8782], ["O", 0.5215, 0.8219, 0.839], ["O", 0.6607, 0.469, 0.2622], ["O", 0.8313, 0.5975, 0.2516], ["O", 0.9654, 0.634, 0.9558], ["O", 0.9807, 0.7086, 0.3502], ["Nb", 0.6408, 0.6763, 0.5881], ["B", 0.4925, 0.7143, 0.8477], ["O", 0.0823, 0.0651, 0.0225], ["O", 0.5356, 0.3789, 0.9155], ["Nb", 0.0748, 0.5995, 0.4128], ["O", 0.6616, 0.5448, 0.0635], ["O", 0.9575, 0.4926, 0.3872], ["O", 0.7078, 0.9851, 0.6389], ["O", 0.9026, 0.7306, 0.711], ["B", 0.738, 0.5151, 0.9932], ["B", 0.5598, 0.3449, 0.8127], ["O", 0.9945, 0.84, 0.9039], ["B", 0.3276, 0.0761, 0.0619], ["O", 0.2472, 0.0287, 0.1195], ["O", 0.5333, 0.9947, 0.923], ["O", 0.5301, 0.6861, 0.1819], ["O", 0.3865, 0.6874, 0.8467], ["O", 0.8296, 0.9895, 0.7857], ["O", 0.3242, 0.3187, 0.6058], ["O", 0.6229, 0.9557, 0.4664], ["O", 0.8357, 0.0676, 0.4857], ["O", 0.0924, 0.6136, 0.7221], ["B", 0.8618, 0.2127, 0.2343], ["B", 0.5259, 0.8838, 0.9298], ["B", 0.7183, 0.2139, 0.81], ["Nb", 0.5459, 0.5419, 0.1676], ["O", 0.3177, 0.6347, 0.0556], ["O", 0.7204, 0.7711, 0.1991], ["B", 0.2571, 0.1854, 0.8941], ["Nb", 0.5984, 0.8454, 0.1667], ["O", 0.2861, 0.9153, 0.5607], ["B", 0.8872, 0.025, 0.8741], ["O", 0.1256, 0.5283, 0.545], ["B", 0.6623, 0.5949, 0.8233], ["O", 0.4724, 0.4975, 0.3033], ["O", 0.8582, 0.3188, 0.2635], ["O", 0.7983, 0.1809, 0.1472], ["B", 0.1043, 0.566, 0.1805], ["Nb", 0.277, 0.6137, 0.9266], ["O", 0.0408, 0.9658, 0.4603], ["B", 0.5375, 0.9147, 0.4082], ["O", 0.4186, 0.1549, 0.5064], ["O", 0.5685, 0.6353, 0.8655], ["O", 0.7352, 0.54, 0.8856], ["O", 0.6739, 0.9712, 0.1158], ["O", 0.3116, 0.1529, 0.9845], ["O", 0.3109, 0.2521, 0.8262], ["O", 0.5269, 0.8345, 0.0288], ["Nb", 0.9161, 0.0164, 0.3868], ["O", 0.2197, 0.9046, 0.3375], ["O", 0.1575, 0.723, 0.4606], ["O", 0.5472, 0.8986, 0.2988], ["B", 0.4509, 0.4366, 0.9578], ["Nb", 0.5805, 0.4665, 0.4051], ["B", 0.649, 0.9261, 0.571], ["O", 0.9829, 0.0777, 0.8573], ["O", 0.8441, 0.0101, 0.9761], ["O", 0.8306, 0.4616, 0.0287], ["Nb", 0.4728, 0.2896, 0.5704], ["O", 0.6853, 0.6015, 0.7161], ["O", 0.1586, 0.7216, 0.9069], ["O", 0.1002, 0.8452, 0.6832], ["O", 0.8526, 0.8877, 0.3278], ["Nb", 0.826, 0.4589, 0.3225]]}, "structure_after_r2scan": {"lattice_angstrom": [[12.718, -0.315, -0.37], [-0.315, 12.268, 0.231], [-0.37, 0.231, 12.252]], "sites_fractional": [["O", 0.4806, 0.4765, 0.5595], ["O", 0.3599, 0.5323, 0.6843], ["O", 0.4533, 0.4555, 0.0767], ["O", 0.1398, 0.5447, 0.3041], ["B", 0.8962, 0.6939, 0.6178], ["O", 0.549, 0.3252, 0.4701], ["O", 0.5924, 0.1394, 0.9977], ["B", 0.4569, 0.1055, 0.5903], ["Nb", 0.3062, 0.3941, 0.7467], ["B", 0.4083, 0.9355, 0.5081], ["O", 0.1517, 0.4978, 0.9486], ["B", 0.7406, 0.0783, 0.7071], ["Nb", 0.8687, 0.7374, 0.2494], ["O", 0.137, 0.9005, 0.0917], ["B", 0.155, 0.0067, 0.0562], ["O", 0.9719, 0.6293, 0.5762], ["B", 0.1081, 0.4376, 0.8635], ["Nb", 0.0692, 0.7721, 0.0417], ["B", 0.0576, 0.0957, 0.8933], ["B", 0.0641, 0.5918, 0.634], ["O", 0.6171, 0.6219, 0.47], ["O", 0.6436, 0.8504, 0.599], ["O", 0.7627, 0.2116, 0.917], ["O", 0.9486, 0.7711, 0.131], ["Nb", 0.06, 0.7691, 0.789], ["Nb", 0.9752, 0.4879, 0.0031], ["O", 0.4675, 0.9968, 0.5836], ["O", 0.1339, 0.1525, 0.8377], ["O", 0.3563, 0.459, 0.9037], ["O", 0.4716, 0.3582, 0.7441], ["O", 0.5062, 0.6517, 0.6368], ["B", 0.4475, 0.5566, 0.6263], ["O", 0.8812, 0.1233, 0.3267], ["O", 0.7995, 0.6967, 0.5657], ["O", 0.0473, 0.4787, 0.1437], ["O", 0.6451, 0.3221, 0.8075], ["Nb", 0.1847, 0.8677, 0.4274], ["Nb", 0.7372, 0.105, 0.0359], ["O", 0.4302, 0.0536, 0.0373], ["O", 0.1652, 0.4172, 0.7767], ["O", 0.5072, 0.1707, 0.6681], ["O", 0.4565, 0.8889, 0.4254], ["O", 0.738, 0.448, 0.4689], ["O", 0.7307, 0.1871, 0.7249], ["O", 0.1247, 0.6589, 0.1431], ["B", 0.5169, 0.0604, 0.976], ["O", 0.005, 0.4033, 0.8781], ["O", 0.5252, 0.808, 0.8272], ["O", 0.6533, 0.4562, 0.2833], ["O", 0.8164, 0.5907, 0.2653], ["O", 0.9775, 0.6276, 0.9662], ["O", 0.9818, 0.6967, 0.3495], ["Nb", 0.652, 0.6998, 0.6003], ["B", 0.4902, 0.7012, 0.8502], ["O", 0.075, 0.0573, 0.9993], ["O", 0.5215, 0.3699, 0.9322], ["Nb", 0.0694, 0.5912, 0.4235], ["O", 0.6633, 0.5178, 0.0774], ["O", 0.949, 0.484, 0.3999], ["O", 0.692, 0.0421, 0.6124], ["O", 0.925, 0.7487, 0.7089], ["B", 0.7395, 0.5079, 0.008], ["B", 0.5463, 0.3468, 0.8291], ["O", 0.0073, 0.8389, 0.9142], ["B", 0.3274, 0.0599, 0.004], ["O", 0.2532, 0.0529, 0.0803], ["O", 0.5316, 0.9874, 0.8958], ["O", 0.5503, 0.6755, 0.1744], ["O", 0.386, 0.6802, 0.8624], ["O", 0.7923, 0.0123, 0.7819], ["O", 0.3133, 0.3345, 0.6075], ["O", 0.6337, 0.9681, 0.4436], ["O", 0.8753, 0.9804, 0.5304], ["O", 0.0957, 0.6235, 0.7346], ["B", 0.8355, 0.2025, 0.2626], ["B", 0.5271, 0.877, 0.9115], ["B", 0.7138, 0.2391, 0.8181], ["Nb", 0.5517, 0.5285, 0.1755], ["O", 0.3216, 0.622, 0.0742], ["O", 0.7386, 0.7695, 0.1564], ["B", 0.2415, 0.1588, 0.85], ["Nb", 0.6128, 0.8341, 0.1496], ["O", 0.3032, 0.9213, 0.517], ["B", 0.8652, 0.0376, 0.8657], ["O", 0.1146, 0.5285, 0.5658], ["B", 0.6603, 0.6073, 0.8412], ["O", 0.478, 0.5044, 0.3139], ["O", 0.8288, 0.3069, 0.2956], ["O", 0.7951, 0.1782, 0.1583], ["B", 0.1072, 0.5614, 0.1954], ["Nb", 0.2761, 0.6102, 0.9431], ["O", 0.0613, 0.9571, 0.4127], ["B", 0.5537, 0.9128, 0.3862], ["O", 0.3984, 0.167, 0.5141], ["O", 0.5601, 0.6198, 0.8729], ["O", 0.7329, 0.5504, 0.9029], ["O", 0.6755, 0.9742, 0.1046], ["O", 0.2975, 0.0734, 0.8954], ["O", 0.2955, 0.2505, 0.8173], ["O", 0.528, 0.8318, 0.0163], ["Nb", 0.9168, 0.9864, 0.4006], ["O", 0.2293, 0.8675, 0.2998], ["O", 0.1573, 0.7194, 0.4662], ["O", 0.5705, 0.8793, 0.2839], ["B", 0.4428, 0.4284, 0.9692], ["Nb", 0.5809, 0.4746, 0.4258], ["B", 0.6571, 0.9556, 0.5547], ["O", 0.9615, 0.0813, 0.8395], ["O", 0.8375, 0.0199, 0.9722], ["O", 0.8329, 0.4576, 0.0379], ["Nb", 0.4554, 0.2984, 0.5851], ["O", 0.6919, 0.6465, 0.7426], ["O", 0.1683, 0.7236, 0.9267], ["O", 0.1278, 0.8644, 0.712], ["O", 0.8474, 0.8646, 0.3292], ["Nb", 0.8119, 0.4501, 0.3457]]}, "run_times": ["r²SCAN and HSE06 on the channel's crystal in our DFT code (8 atoms): 8 s on 16 vCPUs (Intel Xeon).", "melt, quench and vibrations of the glass with PET-MAD, 6 runs (116 atoms): 2,376 to 4,167 s each on 4 vCPUs (AMD EPYC).", "r²SCAN relaxation of the glass in our DFT code, 6 runs (116 atoms): 283 to 1,138 s each on 16 vCPUs (AMD EPYC, Intel Xeon).", "levels of the glass in our DFT code, once with HSE06 and twice with dielectric-dependent PBE0, 6 runs (116 atoms): 295 to 1,042 s each on 16 vCPUs (AMD EPYC, Intel Xeon).", "melt and quench of the insulator on the channel with PET-MAD, 10 runs (290 atoms): 1,034 to 2,126 s each on 16 vCPUs (AMD EPYC, Intel Xeon).", "r²SCAN relaxation of the stack in our DFT code, 10 runs (386 atoms): 298 to 836 s each on 16 vCPUs (AMD EPYC, Intel Xeon)."]}